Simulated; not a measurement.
{"formula": "K8At5Br3", "space_group": "R-3m", "property": "point defect", "of": {"defect": "Ni on K's site", "site_is_one_of": [["K", "6c", 0, 0, 0.2579], ["K", "18h", 0.1609, 0.8391, 0.5891]]}, "method": {"name": "r²SCAN+rVV10 supercell at one k-point, searched from several starting structures in PBEsol, corrected for its size, and set against HSE06's band edges", "program": "VASP 6.6.1, with our DFT code for the band edges and the permittivity, and pydefect 0.10.1 for the correction", "known_error": "Twenty-nine levels of Ti to Cu, nearly all in tetrahedral semiconductors, were 0.2 eV from measured ones on average, but both in gaps of over 3.5 eV were 0.8 too high; formation energies were 0.5 eV off for Schottky and Frenkel pairs, nearly all in halides, and a like calculation of neutral oxygen vacancies was 0.8 eV off."}, "notes": ["Charges from +3 to −1 were calculated, in a supercell of 48 atoms whose images lie 9.8 Å apart. There, at one mean-value k-point, away from Γ, VASP relaxed 30 defect structures with PBEsol, and then, with r²SCAN+rVV10, the best at each charge that the defect held. A relaxation stops, often at its first step in the second functional, once it is predicted to gain under 4 meV more in the first or 8 meV in the second, and that gain is counted. One that runs out of steps may have up to 50 meV left. The size correction (after Kumagai and Oba) uses a static permittivity of 5.1.", "Only the nearest neighbours are listed, so longer bonds may be left out.", "The remaining notes are on the crystal's structure and ground state.", "Nearly all the compounds of At from which the hull is built are copies of like elements' compounds, so a missing competing phase is likelier than usual.", "Spin–orbit coupling, left out unless a result names it, is strong in At. In our r²SCAN tests it raised four astatides' formation energies by 0.2 eV per At atom, lowered KAtF₄'s by as much, and narrowed the astatides' gaps by up to 0.9 eV.", "The gap in r²SCAN+rVV10 is typically 20 to 30% too narrow, by our tests.", "With spin–orbit coupling a gap in r²SCAN+rVV10 is usually too narrow, so it needn't be nearer the real one than the gap without."], "caution": "Some of these results are doubtful; see the notes after them.", "values": {"stable_charges": null, "transition_levels": null, "formation_energy_with_fermi_level_at_valence_band_top_eV": null, "formation_energy_with_fermi_level_in_mid_gap_eV": null}, "structure": {"cell": {"a": 9.811, "c": 24.129}, "sites": [["K", "6c", 0, 0, 0.2579], ["K", "18h", 0.1609, 0.8391, 0.5891], ["At", "3a", 0, 0, 0], ["At", "3b", 0, 0, 0.5], ["At", "9d", 0.5, 0, 0.5], ["Br", "9e", 0.5, 0, 0]], "relaxed_in": "r²SCAN+rVV10", "starting_structure": "a guess, made by putting other elements into another crystal's structure, with its cell estimated from like compounds, by learned potentials and a fit to DFT's volumes"}, "ground_state": {"method": "r²SCAN+rVV10", "program": "our DFT code", "energy_above_hull_meV_per_atom": 15, "magnetic_order": "none"}, "notes_on_the_results": {"notes": ["The band edges are HSE06's, by our DFT code, 4.0 eV apart. Aligned by the mean electrostatic potential, HSE06's valence-band top lies 0.32 eV below r²SCAN+rVV10's, and its conduction-band bottom 0.11 eV above r²SCAN+rVV10's, whose gap is 3.59 eV with the supercell's settings. These values leave out spin–orbit coupling, which narrows the ground state's gap by 0.81 eV. Unless it is said below, a deep level stays put while those edges move, so its depth changes by that edge's shift.", "The defect's levels aren't settled, since at a charge of +3, +2 and −1 a run didn't finish or didn't settle.", "The study goes on without counting those runs of the defect, so none of the numbers below is settled. That leaves no calculated state at a charge of +3 and +2, though one there may be stable. It may lie far lower, so any formation energy below may be far too high, and any charge beyond those that were calculated is a guess. As the Fermi level rises through the gap, the defect's charge goes from +1 to 0, then −1. (+1/0) lies 1.75 eV above the valence-band top and 2.26 eV below the conduction-band bottom. (0/−1) lies 3.61 eV above the valence-band top and 0.40 eV below the conduction-band bottom.", "At a charge of +1, with two unpaired electrons and 81% of the atoms' spin on one Ni, it has 2 Br at 2.55 Å and 3 At at 2.80 to 2.91 Å, where K had 3 Br at 3.37 Å and 3 At at 3.59 Å (of which 1 Br is now 4.21 Å away), and lies 0.5 Å off the site, and 2 Br atoms have moved 0.9 Å towards the defect's site. At a charge of 0, with one unpaired electron and 95% of the atoms' spin on one Ni, it has 2 Br at 2.38 Å and 1 At at 2.70 Å, where K had 3 Br at 3.37 Å and 3 At at 3.59 Å (of which 2 At are now 4.94 Å away and 1 Br is now 4.82 Å away), and lies 1.7 Å off the site. At a charge of −1, it has 2 Br at 2.28 Å, where K had 3 Br at 3.37 Å and 3 At at 3.59 Å (of which 3 At are now 4.06 to 5.19 Å away and 1 Br is now 4.49 Å away), and lies 1.9 Å off the site.", "Formation energy, not settled: 1.84 eV with the Fermi level in mid-gap (0.08 eV at the valence-band top and 1.43 eV at the conduction-band bottom), under the conditions of growth that favour the defect most, with chemical potentials, counted from the elements at 0 K, of 0.00 eV for Ni and −2.79 eV for K, in equilibrium with elemental Ni, solid KAt (structure by analogy) and solid NiAt₂ (structure by analogy). These energies put the crystal 15 meV per atom above its competing phases of other formulas, which is within the functional's error, so it is taken as level with them, which narrows the chemical potentials' range or fixes them.", "At a charge of +1 the defect can capture an electron from the conduction-band bottom, which frees 2.26 eV. Its luminescence isn't settled, since its levels aren't, so these numbers are only for information. The atoms then rearrange, by 25.1 amu^½ Å in mass-weighted distance, and give 0.71 eV to phonons, so the emission peaks at 1.55 eV. Of that relaxation, 0.11 eV is the correction for the cell's size, mostly for the ions' polarisation beyond it. The motion and its forces are only those within the cell. An atom moves by 1.5 Å or more, so that distance is too long if a like site lies nearer. By the forces that set off that motion, the phonons' mean energy is 11 meV, and so the Huang–Rhys factor is 63. That makes the band 0.21 eV wide at half its height in the cold, and 0.45 eV at 300 K. The two states' parabolas cross 0.85 eV up, which is the classical barrier to capture without light. Any error in HSE06's gap passes into these energies.", "At a charge of +3, +2, +1 and −1 at least one starting structure didn't settle, or rearranged the whole cell, and is left out. It didn't settle on every site, so a lower one may have been missed. Where Ni has a partly filled d or f shell, its levels are less sure, since r²SCAN misplaces such a shell.", "These further numbers aren't settled. A state at a charge of +3 isn't counted, since some of the charge is in a band. If it is counted, then by r²SCAN+rVV10's own states, at +3, +1, 0 and −1, (+3/+1) lies 0.13 eV above the valence-band top. A carrier in a wide orbital is counted from its band edge there, and moves with it from r²SCAN to HSE06. The energy of so spread a hole depends on the cell. At its one k-point, the perfect crystal's highest filled level lies 0.07 eV below the valence-band top."]}, "run_times": {"this_property": ["Our DFT code, r²SCAN single point, 2 runs (16 atoms): 23 s (16 k-points) and 52 s (4×4×4 k-mesh) on 4 vCPUs (Intel Xeon).", "Our DFT code, r²SCAN single point with band energies (16 atoms, 16 k-points, bands at 26 k-points): 18 s on 16 vCPUs (Intel Xeon).", "Our DFT code, r²SCAN single point with band energies, 2 runs (16 atoms): 22 s (16 k-points, bands at 3 k-points) and 43 s (3×3×3 k-mesh, bands at 4 k-points) on 4 vCPUs (Intel Xeon).", "Our DFT code, HSE06 single point (16 atoms, 2×2×2 k-mesh): 39 s on 16 vCPUs (AMD EPYC).", "Our DFT code, r²SCAN DFPT Γ-point phonons, permittivity and Born charges with their ground state (16 atoms, 16 k-points, 144-point k-mesh for the field's response in a reduced basis): 12 min on 16 vCPUs (Intel Xeon).", "pydefect, finite-size charge corrections, 21 runs: 2 to 3 s each on 4 vCPUs, summing to 52 s.", "Its runs, timed or not, include those on the perfect crystal, and any on an element, but not those behind its hull of competing phases."]}}